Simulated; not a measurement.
{"formula": "TcOCl2", "space_group": "Immm", "property": "orbital make-up of the electronic states", "method": {"name": "r²SCAN+rVV10, with Löwdin's projections of the states", "program": "our DFT code", "known_error": "In our tests on 61 crystals, our DFT code and VASP agreed within 0.05 eV on a centre and 1 point on a share nine times in ten, but another choice of orbitals often changes a share by 10 to 60% of itself, and typically moves a centre by 0.1 eV, or by 0.3 for an early metal's d and 0.7 for a metal's p."}, "notes": ["Our DFT code projects the states on free atoms' orbitals, made orthogonal by Löwdin's method, and our own script averages over energy, so counts and shares are approximate.", "A shell's centre is the mean energy of the middle 80% of its filled states, over all its element's atoms, and its marks are the means around their 10% and 90% points. Its count includes its share of the bonds, so a formally empty shell has one too.", "What a shell has below the lowest energy that is counted, as in the 2s bands of N, O and F, is left out, so its count can be short.", "Energies are from the Fermi level, and states are counted down to −12 eV. A shell may have gaps between its marks, so its centre is a mean and needn't be a level. Weight in a distant band can pull a mark far out, and the centre too.", "Densities of states are of both spins, and are converged to about 5%, except beside narrow peaks and in dips. Those at the Fermi level are averaged over about 0.1 eV, so beside a steep edge they take in its tail.", "The rest of the states lies in shells that aren't named, such as most elements' outer s, or in no orbital, as between the atoms. Most metals' empty p shells aren't projected on, so their neighbours' counts and shares take in part of that weight.", "The remaining notes are on the crystal's structure and ground state.", "Without a U, r²SCAN+rVV10 can turn an insulating oxide or halide with moments into a metal.", "r²SCAN+rVV10 can give a metal moments that are too large, or that the real one lacks, and can choose the wrong order."], "values": {"filled_shells": {"Tc 4d": {"electrons_per_atom": 5.1, "centre_eV": -3.55, "lower_mark_eV": -6.9, "upper_mark_eV": -0.5}, "O 2p": {"electrons_per_atom": 4.7, "centre_eV": -5.26, "lower_mark_eV": -7.8, "upper_mark_eV": -2.8}, "Cl 3p": {"electrons_per_atom": 5.3, "centre_eV": -4.17, "lower_mark_eV": -6.1, "upper_mark_eV": -2.4}}, "states_at_the_fermi_level_per_eV_per_atom": 0.41, "mean_states_per_eV_per_atom_in_ranges_from_the_fermi_level": {"−1.5 to 0 eV": 0.44, "−0.3 to 0 eV": 0.38, "0 to 0.3 eV": 0.48, "0 to 1.5 eV": 0.35}, "shares_at_the_fermi_level_percent": {"Tc 4d": 73, "Cl 3p": 13, "O 2p": 12, "the rest": 1}, "states_at_the_fermi_level_per_eV_per_atom_of_its_element": {"Tc 4d": 1.22, "O 2p": 0.2, "Cl 3p": 0.11}}, "structure": {"cell": {"a": 3.373, "b": 3.682, "c": 11.955}, "sites": [["Tc", "2a", 0, 0, 0], ["O", "2d", 0.5, 0, 0.5], ["Cl", "4j", 0.5, 0, 0.1445]], "relaxed_in": "r²SCAN+rVV10", "starting_structure": "a calculated one from the Alexandria database"}, "ground_state": {"method": "r²SCAN+rVV10", "program": "our DFT code", "energy_above_hull_meV_per_atom": 76, "magnetic_order": "antiferromagnetic"}, "notes_on_the_results": {"notes": ["Within 1.5 eV of the Fermi level the density of states, per eV and atom and averaged over about 0.1 eV, is highest (0.79) at −0.90 eV. It stays above half of that from −1.28 to −0.58 eV. Within 1.5 eV of the Fermi level it is lowest (0.17) at the lower end of that range."]}, "run_times": {"this_property": ["Our DFT code, r²SCAN+rVV10 single point with density of states (16 atoms, 11×11×11 k-mesh, 20×20×20 k-mesh for the density of states, spin-polarised): 5.9 min on 16 vCPUs (AMD EPYC)."]}}